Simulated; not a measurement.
{"formula": "TiVGeC", "space_group": "P-6m2", "property": "relaxed structure and formation energy", "method": {"name": "r²SCAN", "program": "dft", "known_error": "On magnetic metals in our tests, it missed measured formation enthalpies by 0.08 eV per atom and volumes by 2% on average. Its competing phases and elements may have used any of our builds. Put on one zero, their energies agreed within 0.13 meV per atom in nine of ten, but about one magnetic run in fifty ended in another state."}, "notes": ["A learned potential took the relaxation's first steps, and DFT finished it. No distortion of lower symmetry was looked for, except any that an order of spins or orbitals brings, so the crystal may be unstable against one.", "The hull is built from a list of measured and predicted phases of these elements, in the same method. Most of those were relaxed by a learned potential and then loosely by DFT, which in a few left the potential's cell as it was.", "In our tests the cohesive energies of 22 transition metals missed by 0.4 eV per atom on average, and a compound carries its elements' errors in proportion.", "The states at the Fermi level are averaged over about 0.1 eV.", "A label such as Ge1 counts that element's sites, in the structure's order.", "The formation energy is relative to ω-Ti (lower in r²SCAN than its usual form), bcc V, diamond Ge and graphite."], "caution": "Some of these results are doubtful; see the notes after them.", "structure": {"cell": {"a": 3.038, "c": 12.506}, "sites": [["Ti", "2g", 0, 0, 0.3337], ["V", "2h", "1/3", "2/3", 0.1549], ["Ge", "1a", 0, 0, 0], ["Ge", "1d", "1/3", "2/3", 0.5], ["C", "2i", "2/3", "1/3", 0.2403]], "relaxed_in": "r²SCAN", "before_relaxation": {"source": "a calculated one from the Open Quantum Materials Database", "space_group": "P-6m2", "cell": {"a": 3.035, "c": 12.622}, "sites": [["Ti", "2g", 0, 0, 0.3338], ["V", "2h", "1/3", "2/3", 0.1556], ["Ge", "1a", 0, 0, 0], ["Ge", "1d", "1/3", "2/3", 0.5], ["C", "2i", "2/3", "1/3", 0.2404]]}}, "values": {"formation_energy_eV_per_atom": -0.702, "energy_above_hull_meV_per_atom": 15, "cohesive_energy_eV_per_atom": 5.91, "band_gap_eV": 0.0, "states_at_fermi_level_per_eV_per_atom": 0.49, "unenhanced_sommerfeld_coefficient_mJ_per_K2_per_mol_of_atoms": 1.15, "density_g_per_cm3": 6.1, "volume_Å3_per_atom": 12.49, "magnetic_order": "antiferromagnetic", "kind_of_order_is_decided_in_this_method": true, "net_moment_μB_per_formula_unit": 0.0, "dimensions_of_bonding": 3, "is_polar": false, "nearest_neighbours_Å": {"V–C": 2.05, "Ti–C": 2.11, "V–Ge": 2.61, "Ti–Ge": 2.72}, "neighbours": {"Ti": "3 C at 2.11 Å, 3 Ge at 2.72 Å, 3 V at 2.84 Å and 6 Ti at 3.04 Å", "V": "3 C at 2.05 Å, 3 Ge at 2.61 Å, 3 Ti at 2.84 Å and 6 V at 3.04 Å", "Ge1": "6 V at 2.61 Å and 6 Ge at 3.04 Å", "Ge2": "6 Ti at 2.72 Å and 6 Ge at 3.04 Å [anticuboctahedron]", "C": "3 V at 2.05 Å and 3 Ti at 2.11 Å [CV₃Ti₃ octahedron, angles 86 to 95°]"}, "lowest_mixture_of_other_formulas": [{"formula": "Ti3GeC2", "space_group": "P6_3/mmc", "share_of_atoms": 0.5, "formation_energy_eV_per_atom": -0.951, "structure_is_from": "the Materials Project"}, {"formula": "V2GeC", "space_group": "P6_3/mmc", "share_of_atoms": 0.292, "formation_energy_eV_per_atom": -0.536, "structure_is_from": "the Materials Project"}, {"formula": "V10Ge6C", "space_group": "P-31m", "share_of_atoms": 0.177, "formation_energy_eV_per_atom": -0.481, "structure_is_by_analogy": true}, {"formula": "Ge", "share_of_atoms": 0.031}], "energy_above_that_mixture_meV_per_atom": 15}, "notes_on_the_results": {"notes": ["Through its 3 C, Ti shares edges with 3 V, and corners with 6 Ti (Ti–C–Ti 92°) and 3 V. Through its 3 C, V shares edges with 3 Ti, and corners with 3 Ti and 6 V (V–C–V 95°). That count leaves out Ge.", "Another structure of this formula, one from OQMD in space group P6_3mc, lies 4 meV per atom below the crystal, which counts as a tie, and has nearly the same volume.", "DFT often gives a metal weak moments that the real one lacks, so this one's may not be real."]}, "run_times": {"relaxation_and_ground_state": ["The learned potential PET-OMat, first guess at the structure, which DFT may not use (8 atoms): 7 s on 4 vCPUs (Intel Xeon).", "r²SCAN single point, 8 runs: from 8 s (8 atoms, 128 k-points, spin-polarised) to 47 s (16 atoms, 288 k-points, spin-polarised, light settings) on 4 vCPUs, summing to 3.1 min.", "r²SCAN single point, 2 runs (16 atoms, spin-polarised): 9 s (512 k-points) and 15 s (216 k-points, light settings) on 16 vCPUs (AMD EPYC).", "r²SCAN relaxation, 2 runs (spin-polarised): 9 s (8 atoms, 432 k-points, 5 steps) and 29 s (16 atoms, 512 k-points, 4 steps) on 16 vCPUs (Intel Xeon).", "r²SCAN single point, 5 runs (spin-polarised, light settings): from 36 s (16 atoms, 216 k-points) to 7.0 min (32 atoms, 108 k-points) on 16 vCPUs (Intel Xeon), summing to 16 min.", "r²SCAN single point with band energies (16 atoms, 512 k-points, bands at 122 k-points, spin-polarised): 46 s on 16 vCPUs (Intel Xeon).", "Together these used 5.1 vCPU-hours."]}}